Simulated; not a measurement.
{"formula": "Sr3Sc2O6", "space_group": "I4/mmm", "property": "point defect", "of": {"defect": "Sr vacancy", "site": ["Sr", "4e", 0, 0, 0.1811]}, "method": {"name": "r²SCAN supercell at one k-point, searched from several starting structures in PBEsol, corrected for its size, and set against HSE06's band edges", "program": "VASP 6.6.1, with our DFT code for the band edges and the permittivity, and pydefect 0.10.1 for the correction", "known_error": "This sort of defect wasn't checked systematically, but donors' levels deeper than 0.1 eV were 0.4 eV from measured ones on average, and anion vacancies' 0.6 eV, and localised holes were up to 0.8 eV too deep; formation energies were 0.5 eV off for Schottky and Frenkel pairs, nearly all in halides, and a like calculation of neutral oxygen vacancies was 0.8 eV off."}, "notes": ["At a charge of 0 or above, the vacancy's holes can bond the anions around it in many ways. So further starting structures brought those anions together, or moved one towards the empty site. The most promising new structures, if any, were also relaxed in r²SCAN, and count where it finds them clearly lower. A still lower one isn't ruled out.", "The remaining notes are on the crystal's structure and ground state.", "The gap in r²SCAN is typically 20 to 30% too narrow, by our tests."], "caution": "Some of these results are doubtful; see the notes after them.", "values": {"host_band_gap_eV": 4.04, "stable_charges": [0, -1, -2], "further_charges_may_be_stable": true, "transition_levels": [{"charges": "0/-1", "above_valence_band_eV": null, "below_conduction_band_eV": null}, {"charges": "-1/-2", "above_valence_band_eV": 0.81, "below_conduction_band_eV": 3.24, "kind": "hole localised at the defect"}], "formation_energy_with_fermi_level_at_valence_band_top_eV": {"0": null, "-1": 3.65, "-2": 4.46}, "formation_energy_with_fermi_level_in_mid_gap_eV": 0.41, "growth_for_these_energies": {"favours_the_defect": "most", "chemical_potentials_from_elements_at_0_K_eV": {"Sr": -4.85}, "in_equilibrium_with": ["the phases into which the crystal would decompose, in its place", "O₂ gas at 1000 K and 1 bar", "solid SrO from the Materials Project"]}, "opposite_growth": {"chemical_potentials_from_elements_at_0_K_eV": {"Sr": 0.0}, "in_equilibrium_with": ["the phases into which the crystal would decompose, in its place", "elemental Sr"], "adds_to_formation_energy_eV": 4.85}, "unpaired_electrons": {"-1": 1, "-2": 0}, "capture_of_a_carrier": {"charge_before": -1, "captures": "electron", "zero_phonon_line_eV": 3.24, "relaxation_energy_eV": 0.91, "mean_phonon_energy_meV": 57, "huang_rhys_factor": 16.0, "classical_barrier_to_nonradiative_capture_eV": 1.5, "emission_peak_if_radiative_eV": 2.33, "emission_width_at_300_K_eV": 0.6}}, "structure": {"cell": {"a": 4.056, "c": 20.066}, "sites": [["Sr", "2a", 0, 0, 0], ["Sr", "4e", 0, 0, 0.1811], ["Sc", "4e", 0, 0, 0.3986], ["O", "4e", 0, 0, 0.3013], ["O", "8g", 0, 0.5, 0.0826]], "relaxed_in": "r²SCAN", "starting_structure": "a calculated one, made by putting other elements into a structure from the Materials Project or the Crystallography Open Database and relaxing it with the learned potential PET-OMat"}, "ground_state": {"method": "r²SCAN", "program": "our DFT code", "energy_above_hull_meV_per_atom": 35, "magnetic_order": "none"}, "notes_on_the_results": {"notes": ["Charges from +2 to −2 were calculated, in a supercell of 99 atoms whose images lie 12.2 Å apart. There, at one mean-value k-point, away from Γ, VASP relaxed 28 defect structures with PBEsol, and then, with r²SCAN, the best at each charge that the defect held. A relaxation stops, often at its first step in the second functional, once it is predicted to gain under 4 meV more in the first or 8 meV in the second, and that gain is counted. One that runs out of steps may have up to 50 meV left. The size correction (after Kumagai and Oba) uses a static permittivity of 14 to 30 by axis. Of two sites it is on the one that is lowest at a charge of −2, by 0.96 eV in PBEsol. Its other charges were started only there, and on another site its levels may differ.", "Aligned by the mean electrostatic potential, HSE06's valence-band top lies 0.74 eV below r²SCAN's, and its conduction-band bottom 0.31 eV above r²SCAN's, whose gap is 3.00 eV with the supercell's settings. Unless it is said below, a deep level stays put while those edges move, so its depth changes by that edge's shift.", "The level (0/−1) isn't given: a further hole may well be held like the one before it, but this method can't show how deeply. At the level (−1/−2) the hole is localised on a single O (one with 2 Sc and 3 Sr neighbours). Its energy is taken from the orbital that it empties, in the distorted cell with that orbital filled, since r²SCAN would spread it out, and moves with the valence-band top from r²SCAN to HSE06. It isn't known whether the defect can turn positive.", "At a charge of −2, its 9 nearest O (at first 2.41 to 2.89 Å away) move by 0.1 to 0.3 Å outwards. At a charge of −1 the defect has the localised hole. 62% of its orbital is on one O, with 24% in all on three more O nearby. The first O's 2 bonds to Sc, of 2.05 Å, lengthen by 0.08 Å, and its 3 bonds to Sr, of 2.52 to 2.83 Å, change by between −0.02 and +0.18 Å. Farther out, five O at 3.30 to 6.15 Å move most, by 0.14 to 0.18 Å.", "At a charge of 0 it or the atoms near it can rearrange, but the best such structure that was found misses being stable by 0.51 eV where it comes nearest: its 9 nearest O (at first 2.41 to 2.89 Å away) move by up to 0.6 Å outwards and 0.6 Å inwards, and two O have formed a bond of 1.55 Å.", "These energies put the crystal 35 meV per atom above its competing phases of other formulas, so it is taken as level with them, which narrows the chemical potentials' range or fixes them.", "At a charge of −1 the defect can capture an electron from the conduction-band bottom, which frees 3.24 eV. The atoms then move, by 2.9 amu^½ Å in mass-weighted distance, and give 0.91 eV to phonons, so the emission peaks at 2.33 eV. Of that relaxation, 0.32 eV is the correction for the cell's size, mostly for the ions' polarisation beyond it. The motion and its forces are only those within the cell. By the forces that set off that motion, the phonons' mean energy is 57 meV, and so the Huang–Rhys factor is 16. That makes the band 0.53 eV wide at half its height in the cold, and 0.60 eV at 300 K. The two states' parabolas cross 1.5 eV up, which is the classical barrier to capture without light. Any error in HSE06's gap passes into these energies. Stiff modes rule the phonons' mean energy, so the Huang–Rhys factor is a lower bound. The electron is taken from its band's edge, though by this method it first traps itself in this crystal, by perhaps 0.25 eV, which would lower the zero-phonon line by as much. In our tests in GaN, this method's emission peaks were 0.15 to 0.9 eV too low.", "These further numbers aren't settled. By r²SCAN's own states, at +2, 0 and −2, without the trapped one, (0/−2) lies 0.16 eV above the valence-band top.", "By this method a hole also traps itself in the perfect crystal, by perhaps 0.30 eV, so no more than the rest of its depth binds it to the defect.", "These numbers aren't settled, and are only for information. With the Fermi level at the valence-band top, the formation energy came out at 3.62 eV or less at a charge of 0. A bound isn't a run's energy, but that of the next charge with a weakly bound carrier added.", "With the Fermi level at the valence-band top, the formation energy is 4.27 eV at a charge of +2. By these runs that charge is never stable, and in a larger cell the defect may not keep it.", "O₂ is taken as no richer than at 1000 K and 1 bar, and all else is at 0 K. With the Fermi level less than 1.82 eV below the conduction-band bottom its energy is below zero, so it would form until it had pushed the Fermi level back.", "HSE06 often makes so wide a gap too narrow, by a few tenths of an eV or, in the widest, by over 2 eV, so levels may lie further from one edge or both than is given, and one just inside the true gap may be missed. The edges' error also passes into the formation energies of charged states, and of those with a shallow or localised carrier."]}, "run_times": {"this_property": ["Our DFT code, r²SCAN single point (11 atoms, 64 k-points): 7 s on 4 vCPUs (AMD EPYC).", "Our DFT code, HSE06 single point with band energies (11 atoms, 49 k-points, bands at 2 k-points): 30 s on 16 vCPUs (AMD EPYC).", "Our DFT code, r²SCAN single point with band energies (11 atoms, 147 k-points, bands at 4 k-points): 10 s on 4 vCPUs (AMD EPYC).", "Our DFT code, r²SCAN DFPT Γ-point phonons, permittivity and Born charges with their ground state (11 atoms, 64 k-points, further k-points of its own for the field's response): 15 s on 16 vCPUs (AMD EPYC).", "pydefect, finite-size charge corrections, 30 runs: 2 to 5 s each on 4 vCPUs, summing to 74 s.", "Its runs, timed or not, include those on the perfect crystal, and any on an element, but not those behind its hull of competing phases."]}}